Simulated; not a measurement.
{"formula": "MgPd4", "space_group": "I4/m", "property": "optical response and colour of a metal", "method": {"name": "r²SCAN", "program": "dft", "known_error": "In our tests on 21 metals, its reflectance near 633 nm missed the measured one by 4 percentage points in the median, but by 19 to 28 in copper, TiN and AuAl₂, and in an earlier test by 38 in VN."}, "notes": ["The spectrum is that of independent particles, without local fields or spin–orbit coupling. The free electrons' damping isn't calculated, but taken as 0.1 eV. The transitions between bands are smeared by 0.1 eV, and their lifetimes, which would smooth peaks and dips, are left out.", "A reflectance is a flat surface's at normal incidence, and the colour is that of its mirror reflection in daylight. They and ε are means over polarisations. The film is free-standing and has that mean ε, and the sunlight is AM1.5G. The sphere is far smaller than the wavelength, and a value for a range is a mean over photon energy.", "The lowest plasmon is taken as the first energy at which ε₁ rises through zero with an ε₂ under 2, or under 5 if that zero is sharp."], "values": {"unscreened_plasma_energy_of_free_electrons_eV": 3.17, "least_unscreened_plasma_energy_over_polarisations_eV": 3.05, "polarisation_of_plasmon_and_onset": "none, as they are those of the mean ε", "lowest_plasmon_eV": null, "interband_onset_eV": null, "reflectance_percent": {"450 nm": 56, "550 nm": 60, "633 nm": 64, "650 nm": 64}, "permittivity_at_633_nm": {"ε1": -9.2, "ε2": 21}, "interband_ε2": {"0.5 eV": 71, "0.75 eV": 57, "1 eV": 59, "1.25 eV": 44, "1.5 eV": 30, "2 eV": 20, "3 eV": 11, "5 eV": 5.6}, "plasmonic_quality_−ε1/ε2_at_633_nm": 0.44, "colour_CIELAB": {"L*": 82, "a*": 1, "b*": 5, "C*": 5}, "sunlight_absorbed_by_an_opaque_piece_percent": 36, "daylight_through_a_10_nm_film_percent": 24, "width_of_hyperbolic_range_eV": 0.0, "absorption_of_a_small_sphere_in_water_um2_per_um3": {"400 to 700 nm": 18, "700 to 1350 nm": 3.9}, "mean_interband_ε2_from_800_to_2500_nm": 51}, "structure": {"cell": {"a": 6.177, "c": 3.967}, "sites": [["Mg", "2a", 0, 0, 0], ["Pd", "8h", 0.1991, 0.3992, 0]], "relaxed_in": "r²SCAN", "starting_structure": "a calculated one, made by putting other elements into a structure from the Materials Project or the Crystallography Open Database and relaxing it with the learned potential PET-OMat"}, "ground_state": {"method": "r²SCAN", "program": "dft", "energy_above_hull_meV_per_atom": 1, "magnetic_order": "none"}, "notes_on_the_results": {"notes": ["The free electrons' plasma energy is 3.17 eV (3.2 across c and 3.0 along c). The mean ε₁ first rises through zero at 0.63 eV, but with an ε₂ of 64 that is too damped to count as a plasmon. The mean ε has no plasmon up to 24 eV.", "The mean ε₂ of the transitions between bands is already over 1 at 0.3 eV, the lowest energy that is looked at, so no onset is given.", "At 633 nm, depending on the polarisation, it reflects 63% across c and 66% along c, a contrast of 3 points.", "The absorption of a small sphere of it in water has no strong, clear peak between 0.5 and 5 eV, but rises to 94 μm² per μm³ by 5 eV. The sphere's plasmon needs ε₁ near −3.5 and a small ε₂.", "From 0.40 eV to 1.03 eV, ε₁ is negative for one polarisation and positive for another, and that is the widest of several such stretches. But to count as hyperbolic it has to be larger in size than ε₂ in both, and no such range is 0.05 eV wide. Within that stretch it comes nearest at 0.58 eV, where ε is −13 + 68i across c and 12 + 67i along c."]}, "run_times": {"this_property": ["r²SCAN single point with independent-particle optics (5 atoms, 768 k-points, 44 empty bands, k·p interpolation between the k-points): 11 min on 4 vCPUs (AMD EPYC)."]}}